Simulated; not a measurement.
{"formula": "Ni6OF11", "space_group": "Pm", "property": "Bader charges", "method": {"name": "r²SCAN+U (U = 2.4 eV on Ni), with Bader's analysis of the density", "program": "our DFT code", "known_error": "In our tests on over 100 crystals, our DFT code's and VASP's mean charges of an element differed by 0.01 e in the median, and by about 0.3 e at most, in perchlorates, where our DFT code's match a calculation with all the electrons."}, "notes": ["A Bader charge is not an oxidation state: in a salt it's usually smaller, and in an alloy it also counts how the atoms share the space.", "Our own script averages the atoms' charges, and gives any maximum of the density on a bond between two like atoms of a non-metal or metalloid to those atoms.", "The remaining notes are on the crystal's structure and ground state.", "In our tests on five chlorides and bromides, the gap in r²SCAN with a U was up to 1.5 eV too narrow. We have tested no fluoride, whose gap may be several eV too narrow.", "r²SCAN+U can choose the wrong magnetic order, or give one to a crystal that really has none."], "values": {"mean_charges_e": {"Ni": 1.51, "O": -0.77, "F": -0.75}, "mean_basin_volumes_Å3": {"Ni": 8.7, "O": 12.3, "F": 12.3}}, "structure": {"cell": {"a": 4.659, "b": 3.063, "c": 13.976, "beta": 90.55}, "sites": [["Ni", "1a", 0, 0, 0], ["Ni", "1a", 0.0087, 0, 0.3358], ["Ni", "1a", 0.0186, 0, 0.6703], ["Ni", "1b", 0.5046, 0.5, 0.1687], ["Ni", "1b", 0.514, 0.5, 0.503], ["Ni", "1b", 0.5283, 0.5, 0.841], ["O", "1a", 0.7118, 0, 0.9025], ["F", "1a", 0.3082, 0, 0.1013], ["F", "1a", 0.3148, 0, 0.4369], ["F", "1a", 0.3184, 0, 0.7728], ["F", "1a", 0.7007, 0, 0.2353], ["F", "1a", 0.7143, 0, 0.5685], ["F", "1b", 0.2023, 0.5, 0.2691], ["F", "1b", 0.2111, 0.5, 0.9385], ["F", "1b", 0.2148, 0.5, 0.6045], ["F", "1b", 0.8126, 0.5, 0.0699], ["F", "1b", 0.8139, 0.5, 0.4017], ["F", "1b", 0.8182, 0.5, 0.7352]], "relaxed_in": "r²SCAN+U (U = 2.4 eV on Ni)", "starting_structure": "a calculated one from the Alexandria database"}, "ground_state": {"method": "r²SCAN+U", "program": "our DFT code", "energy_above_hull_meV_per_atom": 35, "magnetic_order": "antiferromagnetic"}, "run_times": {"this_property": ["Our DFT code, r²SCAN+U single point with Bader charges (36 atoms, 90 k-points, spin-polarised): 4.7 min on 16 vCPUs (Intel Xeon)."]}}